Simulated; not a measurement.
{"formula": "Rb2PaS3", "space_group": "C2/m", "property": "Bader charges", "method": {"name": "r²SCAN+rVV10, with Bader's analysis of the density", "program": "our DFT code", "known_error": "In our tests on over 100 crystals, our DFT code's and VASP's mean charges of an element differed by 0.01 e in the median, and by about 0.3 e at most, in perchlorates, where our DFT code's match a calculation with all the electrons."}, "notes": ["A Bader charge is not an oxidation state: in a salt it's usually smaller, and in an alloy it also counts how the atoms share the space.", "Our own script averages the atoms' charges, and gives any maximum of the density on a bond between two like atoms of a non-metal or metalloid to those atoms.", "The values leave out spin–orbit coupling.", "The remaining notes are on the crystal's structure and ground state.", "Few compounds of Pa have been made, so a missing competing phase is likelier than usual.", "A partly filled 5f shell has several states in r²SCAN, and a calculation can end in one that is up to 0.1 eV per atom above the lowest, with another gap and another ranking of the magnetic orders.", "r²SCAN puts the filled 5f levels of protactinium too high and the empty ones too low, so the real gap may be much wider than r²SCAN's.", "With spin–orbit coupling a gap in r²SCAN+rVV10 is usually too narrow, so it needn't be nearer the real one than the gap without.", "r²SCAN+rVV10 can choose the wrong magnetic order, or give one to a crystal that really has none."], "caution": "The crystal's structure or ground state is in some doubt; see the notes after the results.", "structure": {"cell": {"a": 7.428, "b": 12.815, "c": 7.993, "beta": 108.19}, "sites": [["Rb", "2a", 0, 0, 0], ["Rb", "2d", 0, 0.5, 0.5], ["Rb", "4g", 0, 0.3484, 0], ["Pa", "4h", 0, 0.1679, 0.5], ["S", "4i", 0.1882, 0, 0.6976], ["S", "8j", 0.2403, 0.1904, 0.2967]], "relaxed_in": "r²SCAN+rVV10", "starting_structure": "a calculated one from the Alexandria database"}, "values": {"mean_charges_e": {"Rb": 0.8, "Pa": 2.25, "S": -1.28}, "mean_basin_volumes_Å3": {"Rb": 27.9, "Pa": 21.1, "S": 34.5}}, "ground_state": {"method": "r²SCAN+rVV10", "program": "our DFT code", "energy_above_hull_meV_per_atom": 0, "magnetic_order": "antiferromagnetic"}, "notes_on_the_results": {"notes": ["The remaining notes are on the crystal's structure and ground state.", "The ground state's moments on protactinium are the spins alone, without the orbital moments that spin–orbit coupling brings. The real moments on protactinium, and their order, may be quite different, or they may vanish."]}, "run_times": {"this_property": ["Our DFT code, r²SCAN+rVV10 single point with Bader charges (12 atoms, 5×5×5 k-mesh, spin-polarised): 87 s on 16 vCPUs (Intel Xeon)."]}}